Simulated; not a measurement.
{"fragment": "Ti(N(CH3)2)(NH)", "formula": "TiC2H7N2", "face": "TiN(100)", "about": "Part of a network of reactions for the thermal atomic layer deposition of TiN on itself. The slab was cut from the crystal at rev-vdW-DF2's lattice (a = 4.230 Å), and is 6.4 Å thick, with its lowest 50% of atoms held and N and Ti outermost. In rev-vdW-DF2 it had the lowest surface energy of 6 endings with the film's own formula, of 6 low-index faces that aren't polar, each in its smallest cell. In rev-vdW-DF2's tests of this slab with Cl, CO and an adatom, a finer k-mesh than the energies' moved an energy of adsorption by up to 0.03 eV (1.4%), a wider cell (where the site was the same) by 0.010 eV (0.5%), and more held layers by 0.12 eV (6.2%), where the percentages are of those energies' mean size. Its low work function can bring the program's warning of density in the vacuum, but 7.5 Å more vacuum moved the energies of NH₃, NH₂ and Br by under 0.001 eV (0.1% of their binding). Vibrations are taken on a rigid slab, so by the reduced mass the stretch of a bond to one of its N, other than H's, can be a quarter or more too low.", "method": "Plane-wave PAW DFT. rev-vdW-DF2 made the structures and vibrations, from starts that learned potentials proposed, and r²SCAN+rVV10, optB88-vdW and RPBE are single points on those structures. optB88-vdW is close kin to rev-vdW-DF2, so their agreement shows little, and RPBE has no dispersion, so it binds large fragments too weakly. A star marks what is adsorbed. Each fragment is alone in its cell on a clean face, where a film that grows is crowded and rough. Energies are electronic, with no zero-point energy unless they say so. The slab is Ti48N48, with its lowest 48 atoms held, in a cell of 1.07 nm² by 25 Å, with a dipole correction. Its k-mesh is 2×2 shifted for structures and 3×3 for energies, which are extrapolated from a Gaussian smearing of 0.2 eV. Each energy had a search for lower electronic states. rev-vdW-DF2's also tested for a magnet, and the other methods have spin only where it found one. Free molecules and solids were relaxed in rev-vdW-DF2 too, in cells and meshes of their own, and each method has one cutoff for them and the slab. Atoms count as bonded within 1.22 times the sum of their covalent radii plus 0.1 Å, and hollows of different stacking aren't told apart. Wavenumbers are with the slab held still, so by the reduced mass the stretch of a bond to one of its atoms is too low, by up to about half where that atom is much the lighter.", "search": "The learned potential PET-MAD relaxed 112 starts, which were made by docking it at random sites. It then tried 96 changes to the lowest. Another learned potential relaxed 144 more starts. DFT relaxed 3 of the proposed structures.", "known_errors": ["Against 9 binding energies of H, O and small molecules on Ru, Rh and Ir, derived from measurements, the mean absolute error was 0.33 eV (29% of the mean size) in rev-vdW-DF2, 0.49 (43%) in r²SCAN+rVV10, 0.33 (29%) in optB88-vdW and 0.29 (25%) in RPBE. In rev-vdW-DF2, all of them were too strong. RPBE's error is mostly that of NH₃ and two alkanes, which it binds too weakly or not at all. In rev-vdW-DF2, 7 differences between them of over 0.2 eV (0.61 on average) were 25% off, and 100% had the right sign. So rev-vdW-DF2 missed our pass mark (0.2 eV and 25%, with differences under 50% off and 85% right in sign). Trends between faces are barely tested. No measured case had a halogen, a precursor or a large ligand, or was on Mo or a compound.", "In all 26 whole reactions that were checked against tabulated enthalpies (of metal halides, carbonyls and RuO₄), all four methods put the way from the gaseous precursor to the film too far uphill, by a mean 1.6 to 1.9 eV a molecule (47% to 57% of the mean size). Their spread doesn't show this error, and how it's shared among the steps is unknown.", "A random 75 early fragments were searched again, about three times as hard and from another seed. In rev-vdW-DF2 that found a state over 0.1 eV lower (3% of a mean formation energy) in 6 of them, by at most 0.8 eV. The larger ones among them had had about 50 to 65 starts on PET-MAD, where later ones have 112."], "formation_energy_eV": {"reaction": "Ti(solid) + 2 CH4(g) + 2 NH3(g) → Ti(N(CH3)2)(NH)* + 3.5 H2(g)", "rev-vdW-DF2": 0.39, "r²SCAN+rVV10": 0.37, "optB88-vdW": 0.07, "RPBE": 2.09, "range": "2.02 eV, 277% of their mean size (0.32 eV without RPBE)", "signs": "agree"}, "in_rev-vdW-DF2": {"bonded": "Ti to 1 N and 4 Ti; N to 1 Ti (×2)", "bonds_to_the_slab_Å": {"Ti1–N(s)": [1.89], "Ti1–Ti(s)": [2.84, 2.9, 2.97, 2.97], "N6–Ti(s)": [2.33], "N11–Ti(s)": [2.06]}, "own_bonds_Å": {"Ti1–N6": 2.1, "C2–N6": 1.47, "N6–C7": 1.47, "Ti1–N11": 1.85}, "bader_charge_e": -0.31, "bader_charges_e": {"Ti1": 1.37, "C2": 0.31, "N6": -1.19, "C7": 0.31, "N11": -1.37}, "work_function_eV": {"clean": 3.17, "with_it": 3.24}, "d_band_centre_of_the_bonded_atoms_when_clean_eV": 0.79, "largest_move_of_a_slab_atom_Å": 0.26, "wavenumbers_cm-1": "65 83 100 114 149 176 228 239 267 276 326 379 404 470 498 585 702 906 1025 1060 1104 1110 1203 1368 1392 1412 1425 1439 1453 2800 2804 2887 2890 2997 3001 3427", "structure_Å": "Ti1 0.00 0.00 1.88; C2 -2.85 0.64 2.89; H3 -2.55 1.63 2.53; H4 -3.92 0.49 2.65; H5 -2.78 0.63 4.00; N6 -2.01 -0.40 2.29; C7 -2.38 -1.69 2.89; H8 -3.44 -1.96 2.64; H9 -2.32 -1.65 4.00; H10 -1.72 -2.49 2.53; N11 1.80 0.36 2.13; H12 2.59 0.52 2.76; Ti(s) -2.15 -0.43 -0.03; Ti(s) 0.46 -2.17 -0.10; Ti(s) -0.40 2.18 -0.10; Ti(s) 2.17 0.43 0.10; N(s) 0.02 0.00 -0.02"}, "run_times": ["a search for a fragment's poses with the learned potential PET-MAD (108 atoms): 727 s on 16 vCPUs (Intel Xeon).", "relaxations with a learned potential, and not DFT (108 atoms): 25 s on one shared H100.", "rev-vdW-DF2 relaxation of a slab, 4 runs (96 to 108 atoms): 72 to 573 s each on 16 vCPUs (AMD EPYC, Intel Xeon).", "rev-vdW-DF2 single point on a slab, with a search for lower electronic states, 3 runs (96 to 108 atoms): 53 to 371 s each on 16 vCPUs (AMD EPYC, Intel Xeon).", "r²SCAN+rVV10 single point on a slab, with a search for lower electronic states, 2 runs (96 to 108 atoms): 141 to 220 s each on 16 vCPUs (AMD EPYC, Intel Xeon).", "optB88-vdW single point on a slab, with a search for lower electronic states, 2 runs (96 to 108 atoms): 53 to 73 s each on 16 vCPUs (AMD EPYC).", "RPBE single point on a slab, with a search for lower electronic states, 2 runs (96 to 108 atoms): 64 to 125 s each on 16 vCPUs (Intel Xeon).", "rev-vdW-DF2 force constants of an adsorbate by finite differences in the DFT code, 2 runs (108 atoms): 529 to 661 s each on 16 vCPUs (AMD EPYC)."]}